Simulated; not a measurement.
{"formula": "Y3Ag2Ga", "space_group": "P4/mmm", "property": "orbital make-up of the electronic states", "method": {"name": "r²SCAN, with Löwdin's projections of the states", "program": "our DFT code", "known_error": "In our tests on 61 crystals, our DFT code and VASP agreed within 0.05 eV on a centre and 1 point on a share nine times in ten, but another choice of orbitals often changes a share by 10 to 60% of itself, and typically moves a centre by 0.1 eV, or by 0.3 for an early metal's d and 0.7 for a metal's p."}, "notes": ["Our DFT code projects the states on free atoms' orbitals, made orthogonal by Löwdin's method, and our own script averages over energy, so counts and shares are approximate.", "A shell's centre is the mean energy of the middle 80% of its filled states, over all its element's atoms, and its marks are the means around their 10% and 90% points. Its count includes its share of the bonds, so a formally empty shell has one too.", "Energies are from the Fermi level, and states are counted down to −12 eV, or −17 for Y 4d, Ga 4s and Ga 4p. A shell may have gaps between its marks, so its centre is a mean and needn't be a level. Weight in a distant band can pull a mark far out, and the centre too.", "Densities of states are of both spins, and are converged to about 5%, except beside narrow peaks and in dips. Those at the Fermi level are averaged over about 0.1 eV, so beside a steep edge they take in its tail.", "The rest of the states lies in shells that aren't named, such as most elements' outer s, or in no orbital, as between the atoms. Most metals' empty p shells aren't projected on, so their neighbours' counts and shares take in part of that weight.", "The d shell of Y is wide enough to take in part of the neighbours' states, so its weight in the filled states and at the Fermi level can be too high."], "values": {"filled_shells": {"Y 4d": {"electrons_per_atom": 2.1, "centre_eV": -2.02, "lower_mark_eV": -5.5, "upper_mark_eV": -0.3}, "Ag 4d": {"electrons_per_atom": 9.7, "centre_eV": -5.26, "lower_mark_eV": -5.6, "upper_mark_eV": -4.8}, "Ga 4s": {"electrons_per_atom": 1.2, "centre_eV": -6.4, "lower_mark_eV": -7.7, "upper_mark_eV": -3.8}, "Ga 4p": {"electrons_per_atom": 2.4, "centre_eV": -1.98, "lower_mark_eV": -4.7, "upper_mark_eV": -0.6}}, "states_at_the_fermi_level_per_eV_per_atom": 0.55, "mean_states_per_eV_per_atom_in_ranges_from_the_fermi_level": {"−1.5 to 0 eV": 0.58, "−0.3 to 0 eV": 0.55, "0 to 0.3 eV": 0.58, "0 to 1.5 eV": 0.87}, "shares_at_the_fermi_level_percent": {"Y 4d": 67, "Ga 4p": 9, "Ag 4d": 3, "Ga 4s": 1, "the rest": 20}, "states_at_the_fermi_level_per_eV_per_atom_of_its_element": {"Y 4d": 0.74, "Ag 4d": 0.052, "Ga 4s": 0.027, "Ga 4p": 0.29}}, "structure": {"cell": {"a": 3.592, "c": 10.913}, "sites": [["Y", "1a", 0, 0, 0], ["Y", "2g", 0, 0, 0.3378], ["Ag", "2h", 0.5, 0.5, 0.17], ["Ga", "1d", 0.5, 0.5, 0.5]], "relaxed_in": "r²SCAN", "starting_structure": "a calculated one from the Alexandria database"}, "ground_state": {"method": "r²SCAN", "program": "our DFT code", "energy_above_hull_meV_per_atom": 27, "magnetic_order": "none"}, "notes_on_the_results": {"notes": ["Within 1.5 eV of the Fermi level the density of states, per eV and atom and averaged over about 0.1 eV, is highest (1.44) at +1.20 eV. Within 1.5 eV of the Fermi level it is lowest (0.28) at +0.85 eV."]}, "run_times": {"this_property": ["Our DFT code, r²SCAN single point with density of states (6 atoms, 400 k-points, 1,944-point k-mesh for the density of states): 32 s on 4 vCPUs (AMD EPYC)."]}}